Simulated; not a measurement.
{"formula": "Sr3Ca6Mg", "space_group": "P2_1/m", "property": "plasma frequency and Fermi velocity", "method": {"name": "r²SCAN", "program": "The DFT code and BoltzTraP2 26.3.1", "known_error": "In our tests on 28 metals, its plasma frequencies missed the measured ones by 13% in the median and were mostly too high, most of all in the magnets Fe and FeSn, at 1.7 and 2.6 times the measured."}, "notes": ["BoltzTraP2 interpolated the bands from 10230 irreducible k-points. The sums over the Fermi surface are at 300 K, without spin–orbit coupling. The plasma frequency is Drude's, unscreened. All electrons are taken to have one mean free path λ, which isn't calculated. Correlations that make electrons heavier are left out."], "values": {"plasma_frequency_eV": 2.69, "rms_fermi_velocity_1e5_m_per_s": 3.19, "resistivity_times_mean_free_path_1e-16_ohm_m2": 23.3, "lowest_plasma_frequency_eV": 2.49, "highest_plasma_frequency_eV": 2.82, "resistivity_times_mean_free_path_along_best_axis_1e-16_ohm_m2": 21.1, "resistivity_times_mean_free_path_along_worst_axis_1e-16_ohm_m2": 26.9}, "structure": {"cell": {"a": 11.847, "b": 5.922, "c": 12.792, "beta": 95.8}, "sites": [["Sr", "2e", 0.046, 0.25, 0.4062], ["Sr", "2e", 0.2595, 0.25, 0.0216], ["Sr", "2e", 0.8488, 0.25, 0.7801], ["Ca", "2e", 0.1831, 0.25, 0.7069], ["Ca", "2e", 0.3844, 0.25, 0.3409], ["Ca", "2e", 0.5416, 0.25, 0.8815], ["Ca", "2e", 0.6395, 0.25, 0.1839], ["Ca", "2e", 0.7015, 0.25, 0.4787], ["Ca", "2e", 0.9386, 0.25, 0.0968], ["Mg", "2e", 0.4503, 0.25, 0.6191]], "relaxed_in": "r²SCAN", "starting_structure": "a calculated one from the Alexandria database"}, "ground_state": {"method": "r²SCAN", "program": "dft", "energy_above_hull_meV_per_atom": 42, "magnetic_order": "none"}, "notes_on_the_results": {"notes": ["The plasma frequency is 2.82 eV along b, 2.74 at 14° from [101] and 2.49 at 18° from [10−1], with a root mean square of 2.69. On their own k-mesh, these sums have 1.21 states per eV and atom at the Fermi level.", "The resistivity times λ is 21.1 × 10⁻¹⁶ Ω m² along b, 22.5 at 9° from [101] and 26.9 at 13° from [10−1], with a harmonic mean of 23.3."]}, "run_times": {"this_property": ["r²SCAN single point with band energies, 22 runs (20 atoms, 60 k-points): from 27 s (bands at 30 k-points) to 4.3 min (bands at 1,279 k-points) on 16 vCPUs (AMD EPYC), summing to 51 min.", "BoltzTraP2, band interpolation and Boltzmann transport, 5 runs (20 atoms): from 3 s (16 bands, 30 irreducible k-points) to 10 s (18 bands, 1,277 irreducible k-points) on 4 vCPUs (AMD EPYC), summing to 25 s.", "BoltzTraP2, band interpolation and Boltzmann transport, 2 runs (20 atoms, 18 bands): 44 s (3,712 irreducible k-points) and 4.8 min (10,230 irreducible k-points) on 32 vCPUs (AMD EPYC).", "Together these used 17 vCPU-hours."]}}